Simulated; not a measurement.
{"formula": "Li4FePdO6", "space_group": "C2", "property": "magnetic ground state among collinear orders", "method": {"name": "r²SCAN+U (U = 2.5 eV on Fe)", "program": "dft", "known_error": "On oxides and halides with a U in our tests, it told rightly whether a magnet has a net moment or is an antiferromagnet in 158 of 184, missed measured ordered moments by 0.3 μB on average, and gave an order to 10 of 11 that really have none. Its competing phases and elements may have used any of our builds. Put on one zero, their energies agreed within 0.13 meV per atom in nine of ten, but about one magnetic run in fifty ended in another state."}, "notes": ["The moments are spins alone, and a site's is that within a sphere whose radius is about 0.4 of its atom's shortest bond.", "A label such as O1 counts that element's sites, in the structure's order.", "In our tests on oxides, the gap in r²SCAN with a U missed measured ones by 0.5 eV on average, and was about as often too wide as too narrow."], "caution": "Some of these results are doubtful; see the notes after them.", "structure": {"cell": {"a": 5.02, "b": 8.799, "c": 5.036, "beta": 108.85}, "sites": [["Li", "2a", 0, 0, 0], ["Li", "2a", 0, 0.321, 0], ["Li", "2a", 0, 0.6728, 0], ["Li", "2b", 0, 0.1663, 0.5], ["Fe", "2b", 0, 0.494, 0.5], ["Pd", "2b", 0, 0.8285, 0.5], ["O", "4c", 0.2289, 0.6629, 0.7332], ["O", "4c", 0.235, 0.4899, 0.2779], ["O", "4c", 0.2506, 0.3395, 0.7403]], "relaxed_in": "r²SCAN+U (U = 2.5 eV on Fe)", "starting_structure": "a calculated one from the Open Quantum Materials Database"}, "values": {"magnetic_order": "ferromagnetic", "kind_of_order_is_decided_in_this_method": false, "net_moment_μB_per_formula_unit": 4.0, "magnetisation_T": 0.44, "site_moments_μB": {"Fe": 3.4, "O1": 0.06, "O2": -0.03, "O3": 0.1}, "list_of_orders": [{"order": "spins opposed in none of the Fe–Fe pairs at 5.02 Å, all at 5.04 Å and all at 5.06 Å", "energy_meV_per_magnetic_atom": -0.1}, {"order": "parallel spins", "energy_meV_per_magnetic_atom": 0}, {"order": "spins opposed in all of the Fe–Fe pairs at 5.02 Å, none at 5.04 Å and half at 5.06 Å", "energy_meV_per_magnetic_atom": 1.4}, {"order": "spins opposed in all of the Fe–Fe pairs at 5.02 Å, all at 5.04 Å and half at 5.06 Å", "energy_meV_per_magnetic_atom": 1.6}]}, "ground_state": {"method": "r²SCAN+U", "program": "dft", "energy_above_hull_meV_per_atom": 15}, "notes_on_the_results": {"notes": ["By their coarse meshes of k-points, the list's energies can be several meV off.", "The magnetic order is undecided, since the lowest states are too close to rank with confidence. One of them has opposed spins and no net moment, and the values are for another.", "No state is clearly lower than this one, of those found from eight collinear starts. The list's distances and energies, per Fe, are from rougher runs with fewer k-points, on the structure relaxed from parallel spins. With the full k-points, and relaxed only where that promised a gain, the best other state lies 0.1 meV per Fe lower. That is so slight that parallel spins are shown by convention. The gap depends on the order: in r²SCAN+U and on the same k-points, another state, with opposed spins and no net moment, has a gap that is 0.19 eV wider. The list leaves out further states, from +2.1 up.", "The electrons with a U may settle in several states, and this is the lowest that a search found in this cell."]}}